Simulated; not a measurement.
{"formula": "RbMnF3", "space_group": "Pm-3m", "property": "the electronic and static permittivities, Born charges and optical vibrations at Γ", "method": {"name": "the dielectric response, starting from the crystal as relaxed in PBE", "program": "our DFT code", "run_in": "PBE", "as_run": ["Our DFT code calculated the response to a field and the vibrations at Γ by perturbation theory in PBE, for the relaxed crystal, in its magnetic order."], "by_quantity": ["birefringence: PBE, of the electrons alone, at long wavelengths; in size", "refractive index: PBE, of the electrons alone, at long wavelengths"], "in_general": "Perturbation theory gives the electronic permittivity and, except in most magnets, the Born charges. Where it can't take the ground state's functional, another stands in. Harmonic vibrations give the ions' part. Against measurements, r²SCAN's electronic permittivity was typically 5% off (HSE06's 2%), at worst 31% high or 66% low, and the top frequency 3%. Across 120 crystals, r²SCAN's static permittivity was typically 4% off below 20, and 21% above. Our DFT code gives the electrons' response and force constants. A repeat uses VASP. Our own scripts take slopes where runs give only forces or Berry phases, impose symmetry and sum rules, find the modes, and apply Gonze and Lee's formulas."}, "notes": ["Our DFT code calculated the response to a field and the vibrations at Γ by perturbation theory in PBE, for the relaxed crystal, in its magnetic order."], "values": {"electronic_permittivity": 2.64, "static_permittivity": 10.4, "refractive_index": 1.625, "birefringence": 0, "lowest_optical_vibration_at_Γ_in_cm⁻¹": 95, "highest_vibration_at_Γ_without_the_longitudinal_shift_in_cm⁻¹": 315, "highest_vibration_at_Γ_with_the_longitudinal_shift_in_cm⁻¹": 406}, "structure": {"cell": {"a": 4.301}, "sites": [["Rb", "1a", 0, 0, 0], ["Mn", "1b", 0.5, 0.5, 0.5], ["F", "3c", 0, 0.5, 0.5]], "relaxed_in": "PBE", "starting_structure": "a calculated one from the Materials Project"}, "notes_on_the_results": {"notes": ["Electronic permittivity ε∞, with the ions held: 2.64. Well below the gap and above the vibrations, the mean gives a refractive index of 1.625.", "Born charges in e, as means over directions: Rb +1.25, Mn +2.48, F −1.24 (principal values −1.90, −0.91 and −0.91).", "Static permittivity, with the ions free and the cell held: 10.4. Of the 7.77 that the ions add to the mean, 3.95 comes from the vibration at 177 cm⁻¹ (kinetic energy 55% F and 45% Mn), 2.78 from that at 95 cm⁻¹ (57% Rb, 25% F and 18% Mn) and 1.04 from that at 315 cm⁻¹ (91% F). The polar vibrations' mean frequency, weighted by what each adds and taken over inverse squares, is 133 cm⁻¹.", "Optical vibrations at Γ, without the longitudinal shift, in cm⁻¹: 95* (×3), 141 (×3), 177* (×3), 315* (×3). Those marked * are infrared-active. The lowest one's kinetic energy is 57% Rb, 25% F and 18% Mn, and the highest one's 91% F. With the field that a long polar wave brings, the highest frequency in any direction is 406 cm⁻¹, and that vibration's kinetic energy is 74% F and 24% Mn."]}, "run_times": {"this_calculation": ["Our DFT code, PBE DFPT Γ-point phonons, permittivity and Born charges with their ground state (10 atoms, 5×5×5 k-mesh, 6×6×6 k-mesh for the field's response in a reduced basis, spin-polarised): 59 s on 16 vCPUs (AMD EPYC)."]}}